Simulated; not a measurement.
{"formula": "LaP5", "space_group": "P2_1/m", "property": "orbital make-up of the electronic states", "method": {"name": "r²SCAN, with Löwdin's projections of the states", "program": "our DFT code", "known_error": "In our tests on 61 crystals, our DFT code and VASP agreed within 0.05 eV on a centre and 1 point on a share nine times in ten, but another choice of orbitals often changes a share by 10 to 60% of itself, and typically moves a centre by 0.1 eV, or by 0.3 for an early metal's d and 0.7 for a metal's p."}, "notes": ["Our DFT code projects the states on free atoms' orbitals, made orthogonal by Löwdin's method, and our own script averages over energy, so counts and shares are approximate.", "A shell's centre is the mean energy of the middle 80% of its filled states, over all its element's atoms, and its marks are the means around their 10% and 90% points. Its count includes its share of the bonds, so a formally empty shell has one too.", "Energies are from the valence-band top, and states are counted down to −12 eV, or −17 for La 5d and P 3p. A shell may have gaps between its marks, so its centre is a mean and needn't be a level. Weight in a distant band can pull a mark far out, and the centre too.", "The shares of the highest filled and the lowest empty state are means over any states that are degenerate with them. Those within 0.3 eV can differ, since a flatter band nearby can outweigh that state.", "The rest of the states lies in shells that aren't named, such as most elements' outer s, or in no orbital, as between the atoms. Most metals' empty p shells aren't projected on, so their neighbours' counts and shares take in part of that weight.", "The d shell of La is wide enough to take in part of the neighbours' states, so its weight in the filled states can be too high.", "The f shell of La is empty in the free atom, so its count is mixed in from other states, and its weight in the filled states depends much on the projection.", "r²SCAN puts the empty f levels of La too low, so their share of the lowest empty states can be too high.", "The remaining notes are on the crystal's structure and ground state.", "A crystal with this formula and space group has been made, but this one began from another, predicted structure, and needn't have the same arrangement of atoms."], "caution": "The crystal's structure or ground state is in some doubt; see the notes after the results.", "values": {"filled_shells": {"La 5d": {"electrons_per_atom": 1.9, "centre_eV": -3.19, "lower_mark_eV": -9.4, "upper_mark_eV": -1.0}, "La 4f": {"electrons_per_atom": 0.2, "centre_eV": -1.99, "lower_mark_eV": -5.1, "upper_mark_eV": -0.6}, "P 3p": {"electrons_per_atom": 3.5, "centre_eV": -4.03, "lower_mark_eV": -9.7, "upper_mark_eV": -1.2}}, "shares_within_0.3_eV_of_the_valence_band_top_percent": {"P 3p": 85, "La 5d": 6, "La 4f": 4, "the rest": 5}, "shares_within_0.3_eV_of_the_conduction_band_bottom_percent": {"P 3p": 47, "La 5d": 26, "La 4f": 5, "the rest": 22}, "shares_of_the_highest_filled_state_percent": {"P 3p": 85, "La 4f": 6, "La 5d": 3, "the rest": 6}, "shares_of_the_lowest_empty_state_percent": {"P 3p": 46, "La 5d": 26, "La 4f": 4, "the rest": 24}}, "structure": {"cell": {"a": 5.065, "b": 9.698, "c": 5.564, "beta": 103.58}, "sites": [["La", "2e", 0.0239, 0.25, 0.3619], ["P", "2e", 0.3001, 0.25, 0.9193], ["P", "4f", 0.2983, 0.5355, 0.3953], ["P", "4f", 0.3837, 0.589, 0.0445]], "relaxed_in": "r²SCAN", "starting_structure": "a calculated one from the Alexandria database"}, "ground_state": {"method": "r²SCAN", "program": "our DFT code", "energy_above_hull_meV_per_atom": 0, "magnetic_order": "none"}, "notes_on_the_results": {"notes": ["The remaining notes are on the crystal's structure and ground state.", "In r²SCAN, a gap as narrow as this crystal's is often half the real one, or less."]}, "run_times": {"this_property": ["Our DFT code, r²SCAN single point with density of states (12 atoms, 108 k-points, 660-point k-mesh for the density of states): 23 s on 16 vCPUs (AMD EPYC)."]}}